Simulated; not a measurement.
{"property": "capture of carriers at a defect's level", "host": "zinc-blende GaAs", "formula": "GaAs", "space_group": "F-43m", "defect": "Mg on a site of Ga next to a vacancy of Ga", "symbol": "Mg_Ga–v_Ga", "level": "(-1/-2)", "series": ["Capture at the levels of Mg_Ga–v_Ga in zinc-blende GaAs", "Capture at the (-1/-2) level of Mg_Ga in zinc-blende GaAs, alone and with a neighbouring defect", "Capture at the (-1/-2) level of v_Ga in zinc-blende GaAs, alone and with a neighbouring defect"], "method": "Every value is calculated by DFT, and not measured, in our plane-wave PAW DFT code. Each is under its method's name: the screened hybrid HSE06; DD-r²SCAN, which is r²SCAN with a share of 1/ε∞ = 0.086 of unscreened exact exchange; the middle-range hybrid HISS; or plain r²SCAN, whose gap is too narrow. The cell has 216 sites, on r²SCAN's lattice, with one mean-value k-point and smooth cutoffs centred on 300 eV (HSE06 and HISS) and 360 eV (DD-r²SCAN and r²SCAN). The defect's runs and the band edges take large frozen cores for As. Each charge's start came from a search of many sites, shapes and spins in r²SCAN and HSE06, on an earlier build. HSE06 relaxed those starts. To find two states that a downhill path joins, one charge's structure is then given the other charge and relaxed. Each method relaxed both states at those spins, and followed each along the line through the minima, with closed shells kept unpolarised. Lower electronic states were searched for at both minima's structures, and not at the other points. The points take a looser SCF tolerance than the default, which moved a test's energy by under 0.2 meV. Where the carrier leaves its orbital on the defect, the difference of the two curves is extended as a straight line. Levels have Kumagai and Oba's correction (Phys. Rev. B 89, 195205), and count from that method's own band edges. The ions beyond the cell are added, as a second vibration that a point charge displaces, to the relaxation energies, Huang–Rhys factors, light, barriers and cross-sections. Cross-sections follow Alkauskas, Yan and Van de Walle (Phys. Rev. B 90, 075202), on each method's anharmonic curves. All take HSE06's electron–phonon coupling with the bands within 26 meV of the edge, uncorrected for the cell's charge, and a point charge's Sommerfeld factor at HSE06's harmonic mean mass. That analysis is by our own code. There is no spin–orbit coupling, dispersion term, vibrational entropy or narrowing of the gap by vibrations.", "lab_check": {"result": "This kind missed most of the marks that were set before it was compared with measurements. Only its levels passed. The figures are HSE06's, mostly for Si, Ge and GaN, and no gate oxide or silicon nitride was checked.", "levels": "Passed in HSE06 and DD-r²SCAN, and missed in the other two. 55 of 57 were found, and missed by 0.13 eV on average (10% of the gap), and by up to 0.67. DD-r²SCAN's missed by 0.13, HISS's by 0.18 and r²SCAN's by 0.28. Differences within a host missed by 0.14 eV, which is 90% of their mean size, though those over 0.2 eV had the right sign in 93% of pairs. The only three in oxides (Ga₂O₃ and ZnO) were all about 0.4 eV too shallow (34 to 71% of their depth). HSE06's gaps of GaN and AlN are 8% too narrow, and the other hybrids' 5 to 16% too wide. Oxides' gaps may be further off.", "relaxation_energies": "Missed. 20 were too large by 0.17 eV on average (53% of the measured mean), as an offset and not a factor, and the other hybrids' were larger still. In GaN about 0.07 eV of that comes from how the measured ones are defined. Changes within a host were good to 28%, and those over 0.1 eV had the right sign in 96% of pairs. Ten phonon energies were 37% too low, largely as they leave out the ions beyond the cell.", "light": "Missed. All 16 energies were too low, by 0.45 eV on average (17%; DD-r²SCAN's missed by 12% and HISS's by 11%) and by up to 1.3 in ZnO, though changes over 0.2 eV within a host all had the right sign. Ten widths in GaN were within 11% on average, but their order was unreliable.", "cross_sections": "Missed badly. 30 of 44 got a value. The 16 that release under three times their relaxation energy were off by a median factor of 10, and by up to 10⁵. The other 14 were off by a median factor of about 6,000, and by up to 10¹⁰ or more, nearly all too low, as were all 7 at attractive centres.", "barriers": "Missed. The cross-sections' own had a value for only 11, which missed by 0.02 eV on average, or as much as their size. Of the 16 classical barriers on the curves, 8 were under 0.1 eV, and the rest were 0.12 to 2.3 eV. So a high barrier or a small cross-section here doesn't show that the real capture is slow."}, "known_error": "A random sample, of 69 levels of 25 defects, was repeated in HSE06 in a cell about twice as large, at one k-point. In gaps over 2 eV the levels moved by 0.3% of the gap on average, the relaxation energies by 1.5% of their mean and the barriers by 5% of theirs. In narrower gaps those were 1.3%, 7% and 27%, the last mostly in a few cases. Cross-sections typically moved under twofold, but at worst by over 10⁵ (in Ge). By the later, fuller set of those repeats, about one in nine distances between the minima, and one in seven Huang–Rhys factors, moved by 10% or more. Searching 26 crossings in all coordinates changed their barriers by about 20% of their mean, and lowered 5 by over 0.1 eV. In a small cell, VASP's HSE06 repeated 172 sums of the two relaxation energies to 0.3% of their mean in the wider gaps, and to 0.5% in the narrower. In one more it ended in another electronic state, and was 55% higher. A barrier that rests on an extended curve is rough. Searching 61 defects again, with three times the random moves, found a lower state at 7 of their 183 stable charges (4%).", "definitions": "Q is the mass-weighted distance along the straight line from the higher charge's minimum (x = 0) to the lower's (x = 1). A charge's relaxation energy is its energy at the other's structure above its own minimum. Its phonon energy is from the cell's curvature along Q about that minimum, and its Huang–Rhys factor counts the phonons in its relaxation. A barrier on the curves is the least classical energy at which the two states meet, with the carrier at its band's edge. Tunnelling or a crossing off the line can make a real activation energy far lower, and a repulsive centre's field adds to it. Marcus's is (released − λ)²/4λ, for the mean relaxation energy λ, where the two are within twofold. A capture is inverted if it releases more than the final charge's relaxation energy. Light's energies are vertical ones, between the level and that band's edge. They're given where they lie in the gap and both charges keep the carrier on the defect, and don't show that it glows. A width is at half height, for a Gaussian. It takes one vibration along the line for all those in the cell, and so is narrower than they would give wherever soft and stiff ones both take part. A cross-section is for direct capture by many phonons alone, into one final structure, and is the coefficient over √(3kT/m), with the density-of-states mass. It leaves out capture through excited or hydrogen-like states, other vibrations, Auger capture and light, so a real one can be far larger. The carrier is taken to be in its band, though many oxides trap holes by themselves. A host's atom between the sites, with an empty site beside it, has sometimes just swung aside by about 1 Å, with its bonds whole. A small v is a vacancy.", "notes_with_values_in_HSE06_unless_they_name_another_method": ["Some of these results are doubtful; see the notes after them."], "band_gap_eV": {"HSE06": 1.35, "DD-r²SCAN": 1.35, "HISS": 1.72, "r²SCAN": 0.96}, "level_above_valence_band_eV": {"HSE06": 0.45, "DD-r²SCAN": 0.49, "HISS": 0.66, "r²SCAN": 0.32}, "distance_between_the_minima_u½Å": {"HSE06": 3.63, "DD-r²SCAN": 3.55, "HISS": 4.03, "r²SCAN": 2.5}, "longest_move_of_an_atom_Å": {"HSE06": 0.27, "DD-r²SCAN": 0.27, "HISS": 0.33, "r²SCAN": 0.16}, "part_of_each_relaxation_energy_from_ions_beyond_the_cell_eV": 0.01, "states": [{"charge": -1, "net_spin_μB": 1, "structure_in_HSE06": "One Mg lies 0.36 Å from a 4-fold site of Ga, with 4 As at 2.54 to 2.80 Å. A 4-fold site of Ga is empty, 3.65 Å from the Mg. Of the host's other atoms, these have drawn together: As–As from 4.01 to 2.70 Å.", "relaxation_is_a_rough_one_from_an_extended_curve_in": "HSE06, DD-r²SCAN, HISS and r²SCAN", "relaxation_energy_eV": {"HSE06": 0.2, "DD-r²SCAN": 0.19, "HISS": 0.29, "r²SCAN": 0.09}, "phonon_energy_meV": {"HSE06": 11, "DD-r²SCAN": 11, "HISS": 13, "r²SCAN": 9}, "Huang_Rhys_factor": {"HSE06": 18.0, "DD-r²SCAN": 16.0, "HISS": 22.0, "r²SCAN": 8.6}}, {"charge": -2, "net_spin_μB": 0, "structure_in_HSE06": "One Mg lies 0.39 Å from a 4-fold site of Ga, with 4 As at 2.55 to 2.78 Å. A 4-fold site of Ga is empty, 3.61 Å from the Mg. Of the host's other atoms, these have drawn together: As–As from 4.01 to 2.70 Å.", "relaxation_energy_eV": {"HSE06": 0.29, "DD-r²SCAN": 0.29, "HISS": 0.39, "r²SCAN": 0.15}, "phonon_energy_meV": {"HSE06": 13, "DD-r²SCAN": 14, "HISS": 14, "r²SCAN": 13}, "Huang_Rhys_factor": {"HSE06": 21.0, "DD-r²SCAN": 20.0, "HISS": 27.0, "r²SCAN": 10.0}}], "electron_capture": {"reaction": "Mg_Ga–v_Ga(-1) + e⁻ → Mg_Ga–v_Ga(-2)", "centre": "repulsive", "energy_released_eV": {"HSE06": 0.89, "DD-r²SCAN": 0.86, "HISS": 1.06, "r²SCAN": 0.64}, "barrier_rests_on_an_extended_curve_in": "HSE06, DD-r²SCAN, HISS and r²SCAN", "barrier_on_the_curves_eV": {"HSE06": 0.29, "DD-r²SCAN": 0.24, "HISS": 0.33, "r²SCAN": 0.3}, "Marcus's_barrier_eV": {"HSE06": 0.42, "DD-r²SCAN": 0.39, "HISS": 0.38, "r²SCAN": 0.57}, "emitted_light_eV": {"HSE06": 0.6, "DD-r²SCAN": 0.57, "HISS": 0.67, "r²SCAN": 0.49}, "its_width_at_0_K_eV": {"HSE06": 0.16, "DD-r²SCAN": 0.16, "HISS": 0.18, "r²SCAN": 0.13}, "doubts_on_the_cross_section": "In HSE06 the capture releases over three times its relaxation energy, where one vibration gives far too little, and other routes usually take over.", "direct_multiphonon_cross_section_at_300_K_cm²": {"HSE06": 1.7e-21, "DD-r²SCAN": 5.2e-21, "HISS": 3.7e-22, "r²SCAN": 1.7e-21}, "its_range_among_the_hybrids_in_decades": 1.1, "in_HSE06": {"coupling_eV_per_u½Å": 0.0019, "coupling_taken_at": "Mg_Ga–v_Ga(-1)", "Sommerfeld_factor_at_300_K": 0.24, "coefficient_at_300_K_cm³_per_s": 8e-14, "cross_section_cm²": {"150 K": 2.9e-24, "450 K": 3e-20}, "its_activation_energy_near_300_K_eV": 0.21}}, "hole_capture": {"reaction": "Mg_Ga–v_Ga(-2) + h⁺ → Mg_Ga–v_Ga(-1)", "centre": "attractive", "energy_released_eV": {"HSE06": 0.45, "DD-r²SCAN": 0.49, "HISS": 0.66, "r²SCAN": 0.32}, "barrier_rests_on_an_extended_curve_in": "HSE06, DD-r²SCAN, HISS and r²SCAN", "barrier_on_the_curves_eV": {"HSE06": 0.09, "DD-r²SCAN": 0.13, "HISS": 0.15, "r²SCAN": 0.16}, "Marcus's_barrier_eV": {"HSE06": 0.04, "DD-r²SCAN": 0.06, "HISS": 0.07, "r²SCAN": 0.09}, "absorbed_light_that_frees_the_carrier_eV": {"HSE06": 0.75, "DD-r²SCAN": 0.78, "HISS": 1.05, "r²SCAN": 0.47}, "doubts_on_the_cross_section": "A value over 7.3e-14 cm² passes what s-wave scattering allows at 300 K, so it only shows that the capture is very fast.", "direct_multiphonon_cross_section_at_300_K_cm²": {"HSE06": 1.1e-13, "DD-r²SCAN": 2.8e-14, "HISS": 1.6e-14, "r²SCAN": 1.5e-14}, "its_range_among_the_hybrids_in_decades": 0.8, "in_HSE06": {"coupling_eV_per_u½Å": 0.029, "coupling_taken_at": "Mg_Ga–v_Ga(-1)", "Sommerfeld_factor_at_300_K": 8.7, "coefficient_at_300_K_cm³_per_s": 1.7e-06, "cross_section_cm²": {"150 K": 3.3e-14, "450 K": 1.7e-13}, "its_activation_energy_near_300_K_eV": 0.03}}, "agreement_between_methods": {"the_level_lies": {"in the gap's lower half": "HSE06, DD-r²SCAN, HISS and r²SCAN"}, "the_lower_barrier_on_the_curves_is": {"the hole's": "HSE06, DD-r²SCAN, HISS and r²SCAN"}, "the_electron's_capture_is": {"inverted": "HSE06, DD-r²SCAN, HISS and r²SCAN"}, "the_hole's_capture_is": {"inverted": "HSE06, DD-r²SCAN, HISS and r²SCAN"}, "range_of_λ_among_the_hybrids_as_percent_of_its_mean": 37}, "atoms_in_HSE06": {"orbital_that_takes_the_carrier": "By Löwdin's projections at x = 0.5 and one k-point, which can make like atoms differ, it has 40% on As4 (mostly p), and 19% on the half of the atoms that is furthest from the defect.", "bonds_and_near_distances_that_change_most_Å_from_-1_to_-2": ["As2–As4 3.875 → 3.647", "As3–As4 3.823 → 3.623", "As4–As1 3.636 → 3.473", "Ga1–As1 2.528 → 2.489", "As9–Ga2 2.461 → 2.493", "Ga4–As11 2.450 → 2.483", "Ga3–As10 2.456 → 2.488", "As8–Ga3 2.446 → 2.478", "Ga4–As4 2.443 → 2.413"], "shortest_distances_between_a_vacancy's_neighbours_Å": ["As–As 2.70 → 2.70 (4.01 in the perfect crystal)", "As–As 3.44 → 3.45 (4.01 in the perfect crystal)", "As–As 3.64 → 3.47 (4.01 in the perfect crystal)", "As–As 3.64 → 3.62 (4.01 in the perfect crystal)", "As–As 3.82 → 3.62 (4.01 in the perfect crystal)", "As–As 3.88 → 3.65 (4.01 in the perfect crystal)"], "columns": "atom | place at x = 0, in Å from the defect's middle | move to x = 1, in Å | moments at x = 0 and 1, in μB | Bader charges likewise", "nearest_atoms": ["Mg1 | 0.01 1.30 1.28 | -0.02 -0.04 -0.01 | 0.00 0.00 | 1.56 1.56", "As1 | 1.34 -0.49 -0.42 | 0.04 0.06 -0.02 | 0.04 0.00 | -0.67 -0.66", "As2 | 1.45 -2.38 -2.35 | 0.01 0.03 0.00 | 0.01 0.00 | -0.52 -0.50", "As3 | -1.33 -0.04 -2.54 | 0.02 0.02 -0.01 | 0.02 0.00 | -0.70 -0.68", "As4 | -1.47 -2.72 0.17 | 0.15 0.14 -0.17 | 0.51 0.00 | -0.59 -0.68", "As5 | -1.47 2.95 0.04 | 0.00 0.00 0.00 | 0.00 0.00 | -1.08 -1.08", "As6 | -1.44 0.07 2.98 | -0.02 -0.04 -0.02 | 0.00 0.00 | -1.06 -1.08", "As7 | 1.39 2.88 2.88 | -0.01 -0.01 -0.01 | 0.00 0.00 | -1.02 -1.01", "Ga1 | 2.77 1.37 -1.34 | 0.03 0.01 -0.01 | 0.02 0.00 | 0.75 0.75", "Ga2 | -2.88 -1.28 1.58 | 0.06 -0.13 -0.06 | 0.02 0.00 | 0.79 0.78", "Ga3 | -0.01 -4.12 1.55 | -0.12 0.05 -0.05 | 0.03 0.00 | 0.79 0.77", "Ga4 | -2.88 -4.10 -1.28 | 0.04 0.04 0.13 | 0.03 0.00 | 0.79 0.78", "As8 | 1.42 -2.71 2.94 | -0.03 -0.02 -0.03 | 0.00 0.00 | -0.82 -0.82", "As9 | -4.25 0.14 0.11 | 0.03 -0.03 0.02 | 0.00 0.00 | -0.81 -0.82", "As10 | 1.43 -5.53 0.14 | -0.03 0.02 0.02 | 0.00 0.00 | -0.82 -0.82", "As11 | -4.26 -2.68 -2.72 | 0.02 -0.02 0.03 | 0.00 0.00 | -0.82 -0.82"]}, "curves_in_HSE06": {"columns": "x | Q in u½Å | the cell's energy in eV above its own minimum, of Mg_Ga–v_Ga(-1) | of Mg_Ga–v_Ga(-2). Brackets mark a point that the curve leaves out, as one charge's electrons are changing their state there or before it, and a dash one that wasn't obtained.", "points": ["-3.29 | -11.95 | 2.596 | –", "-2.43 | -8.81 | 1.397 | –", "-1.63 | -5.92 | 0.613 | (1.602)", "-0.90 | -3.28 | 0.178 | 0.938", "0.00 | 0.00 | 0.000 | 0.278", "0.25 | 0.91 | 0.011 | 0.157", "0.50 | 1.81 | 0.042 | 0.070", "0.75 | 2.72 | (0.086) | 0.018", "1.00 | 3.63 | (0.139) | 0.000", "1.70 | 6.18 | (0.360) | 0.142", "2.45 | 8.87 | (0.830) | 0.600", "3.21 | 11.64 | – | 1.387", "4.05 | 14.70 | – | 2.551"]}, "repeats": {"HSE06_in_64_sites_at_one_k_point": {"note": "A relaxation energy is a rough one, from an extended curve.", "level_above_valence_band_eV": 0.5, "distance_u½Å": 3.33, "relaxation_energies_eV": [0.17, 0.26]}, "HSE06_in_440_sites_at_one_k_point": {"note": "A relaxation energy is a rough one, from an extended curve.", "level_above_valence_band_eV": 0.44, "distance_u½Å": 3.75, "relaxation_energies_eV": [0.17, 0.31], "barriers_eV": {"electron": 0.26}, "cross_sections_at_300_K_cm²": {"electron": 8.9e-21, "hole": 1.9e-14}}}, "host_crystal": {"primitive_cell_Å": ["2.8340 -2.8341 0.0000", "-2.8340 0.0000 -2.8340", "2.8340 2.8341 0.0000"], "supercell_matrix": [[3, 6, 3], [3, 0, 3], [3, 0, -3]], "nearest_image_Å": 17, "means_over_directions_in_r²SCAN": {"optical_permittivity": 11.67, "static_permittivity": 13.6, "mean_longitudinal_optical_phonon_meV": 36}, "masses_of_one_band_and_valley_in_HSE06": {"electron": {"density_of_states": 0.061, "harmonic_mean": 0.061}, "hole": {"density_of_states": 0.58, "harmonic_mean": 0.13}}}, "notes_on_the_results": {"notes_with_values_in_HSE06_unless_they_name_another_method": ["Mg_Ga–v_Ga(-1) is never the lowest charge (a negative U), by at least 0.03 eV: 0 and -2 are equal at 0.49 eV from the valence band's edge.", "The search for starts, in HSE06 or r²SCAN, met a state a little under its own lowest Mg_Ga–v_Ga(-1), at this charge or another, in which the host had rearranged further or another defect had formed. That state wasn't taken as a start.", "In r²SCAN part of the carrier's orbital lies far from the defect's middle, so its values may depend on the cell's size.", "In this host bonds that should be equal can come out slightly unequal. "]}, "run_times": ["HSE06 relaxation and search for lower electronic states in our DFT code, 3 runs (215 atoms): 31 to 38 s each on one H100.", "HSE06 in our DFT code: both charges' relaxations, the points of both curves, and the searches for lower electronic states, 3 runs (63 to 439 atoms): 75 to 890 s each on one H100.", "HSE06 relaxation of the perfect supercell, and band edges in the primitive cell, in our DFT code (216 atoms): 13 s on one H200.", "HSE06 electron–phonon couplings with the band edges in our DFT code, 2 runs (215 to 439 atoms): 141 to 817 s each on one H100.", "DD-r²SCAN in our DFT code: both charges' relaxations, the points of both curves, and the searches for lower electronic states (215 atoms): 302 s on one H100.", "DD-r²SCAN relaxation of the perfect supercell, and band edges in the primitive cell, in our DFT code (216 atoms): 17 s on one H100.", "HISS in our DFT code: both charges' relaxations, the points of both curves, and the searches for lower electronic states (215 atoms): 263 s on one H100.", "HISS relaxation of the perfect supercell, and band edges in the primitive cell, in our DFT code (216 atoms): 24 s on one H100.", "r²SCAN in our DFT code: both charges' relaxations, the points of both curves, and the searches for lower electronic states (215 atoms): 2,165 s on 32 vCPUs (AMD EPYC 9755).", "r²SCAN relaxation of the perfect supercell, and band edges in the primitive cell, in our DFT code (216 atoms): 34 s on 32 vCPUs (AMD EPYC).", "HSE06 relaxation of the perfect supercell, and band edges in the primitive cell, in our DFT code, 2 runs (64 to 440 atoms): 10 to 25 s each on one H100."]}